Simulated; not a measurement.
{"formula": "Mn5Co6Si", "space_group": "Immm", "property": "magnetic moments under pressure", "method": {"name": "r²SCAN, from cells of slightly less and more volume with the shape and atoms relaxed, at 0 K", "program": "dft", "known_error": "In our tests of r²SCAN on three strongly magnetic metals, the net moment's fall with pressure was within 12% of the measured one in two of them, but three times too small in YFe₂, and in 29 crystals whose d ln m/d ln V was 1 or more, another meta-GGA found no magnetic order in half, and typically differed by a factor of two in the rest."}, "notes": ["r²SCAN can give V, Cr or Mn moments that are too large, or that the real metal lacks, and may then make it far too soft. In one test, on ten metals in which a third or more of the atoms were of those elements and had at least 1 μB, three bulk moduli were 24 to 43% below the measured ones, and the rest within 18%.", "The remaining notes are on the crystal's structure and ground state.", "r²SCAN puts the magnetic metals Cr, Fe and Co too low in energy beside many of their compounds, so one that has been made can seem unstable, most of all where that element is among its competing phases.", "r²SCAN can give a metal moments that are too large, or that the real one lacks, and can choose the wrong order.", "r²SCAN's large moments on Mn made several metals' volumes over 5% too large in our tests."], "values": {"log_moment_slope_with_log_volume": 0.25, "hydrostatic_bulk_modulus_GPa": 214}, "structure": {"cell": {"a": 3.99, "b": 5.658, "c": 11.981}, "sites": [["Mn", "2a", 0, 0, 0], ["Mn", "4i", 0, 0, 0.3336], ["Mn", "4j", 0.5, 0, 0.1663], ["Co", "4h", 0, 0.2451, 0.5], ["Co", "8l", 0, 0.2528, 0.1653], ["Si", "2d", 0.5, 0, 0.5]], "relaxed_in": "r²SCAN", "starting_structure": "a calculated one from the Alexandria database"}, "ground_state": {"method": "r²SCAN", "program": "dft", "energy_above_hull_meV_per_atom": 49, "magnetic_order": "ferromagnetic"}, "notes_on_the_results": {"notes": ["With 2% less and more volume (steps of 0.02 in ln V), and the shape and atoms relaxed, in the same magnetic order, the pressure changes by +4.50 and −4.08 GPa, which is a bulk modulus of 214 GPa. Each 1% of volume changes a by 0.33%, b by 0.34% and c by 0.33%.", "The integral of the spin density's size, which is 1.98 μB per atom, changes by −0.49% when squeezed and by +0.51% when stretched, so d ln m/d ln V is 0.25. The net moment changes by −0.001 and +0.002 μB per formula unit."]}, "run_times": {"this_property": ["r²SCAN relaxation in a fixed cell, 6 runs (12 atoms, 648 k-points, spin-polarised): from 17 s to 45 s (both of those: 3 steps) on 16 vCPUs (AMD EPYC), summing to 3.2 min."]}}